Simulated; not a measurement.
{"formula": "LaCoRhGa2", "space_group": "P2_1/m", "property": "magnetic moments under pressure", "method": {"name": "r²SCAN, from cells of slightly less and more volume with the shape and atoms relaxed, at 0 K", "program": "dft", "known_error": "In our tests of r²SCAN on three strongly magnetic metals, the net moment's fall with pressure was within 12% of the measured one in two of them, but three times too small in YFe₂, and in 29 crystals whose d ln m/d ln V was 1 or more, another meta-GGA found no magnetic order in half, and typically differed by a factor of two in the rest."}, "notes": ["The remaining notes are on the crystal's structure and ground state.", "r²SCAN puts the magnetic metals Cr, Fe and Co too low in energy beside many of their compounds, so one that has been made can seem unstable, most of all where that element is among its competing phases.", "r²SCAN can give a metal moments that are too large, or that the real one lacks, and can choose the wrong order."], "structure": {"cell": {"a": 4.426, "b": 4.315, "c": 9.445, "beta": 90.32}, "sites": [["La", "2e", 0.2335, 0.25, 0.2586], ["Co", "2e", 0.1813, 0.25, 0.8959], ["Rh", "2e", 0.7472, 0.25, 0.5013], ["Ga", "2e", 0.2495, 0.25, 0.636], ["Ga", "2e", 0.6974, 0.25, 0.9979]], "relaxed_in": "r²SCAN", "starting_structure": "a calculated one from the Open Quantum Materials Database"}, "values": {"log_moment_slope_with_log_volume": 3.54, "hydrostatic_bulk_modulus_GPa": 94.6}, "ground_state": {"method": "r²SCAN", "program": "dft", "energy_above_hull_meV_per_atom": 113, "magnetic_order": "antiferromagnetic"}, "notes_on_the_results": {"notes": ["With 2% less and more volume (steps of 0.02 in ln V), and the shape and atoms relaxed, in the same magnetic order, the pressure changes by +1.98 and −1.81 GPa, which is a bulk modulus of 94.6 GPa. Each 1% of volume changes a by 0.22%, b by 0.35% and c by 0.43%, and the angles too.", "The integral of the spin density's size, which is 0.32 μB per atom, changes by −7.64% when squeezed and by +6.53% when stretched, so d ln m/d ln V is 3.54.", "The remaining notes are on the crystal's structure and ground state.", "The crystal's relaxation began in space group P4/nmm with 10 atoms in the primitive cell, and didn't keep that symmetry."]}, "run_times": {"this_property": ["r²SCAN relaxation in a fixed cell, 9 runs (20 atoms, 252 k-points, spin-polarised): from 95 s (2 steps) to 8.1 min (5 steps) on 16 vCPUs, summing to 40 min."]}}